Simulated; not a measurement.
{"formula": "AgAuSn2Se4", "space_group": "Fmm2", "property": "plasma frequency and Fermi velocity", "method": {"name": "r²SCAN+rVV10", "program": "The DFT code and BoltzTraP2 26.3.1", "known_error": "In our tests on 28 metals, its plasma frequencies missed the measured ones by 13% in the median and were mostly too high, most of all in the magnets Fe and FeSn, at 1.7 and 2.6 times the measured."}, "notes": ["BoltzTraP2 interpolated the bands from 8401 irreducible k-points. The sums over the Fermi surface are at 300 K, without spin–orbit coupling. The plasma frequency is Drude's, unscreened. All electrons are taken to have one mean free path λ, which isn't calculated. Correlations that make electrons heavier are left out."], "caution": "Some of these results are doubtful; see the notes after them.", "values": {"plasma_frequency_eV": 2.98, "rms_fermi_velocity_1e5_m_per_s": 7.91, "resistivity_times_mean_free_path_1e-16_ohm_m2": 48.5, "lowest_plasma_frequency_eV": 0.9, "highest_plasma_frequency_eV": 4.95, "resistivity_times_mean_free_path_along_best_axis_1e-16_ohm_m2": 18.4, "resistivity_times_mean_free_path_along_worst_axis_1e-16_ohm_m2": 364}, "structure": {"cell": {"a": 8.162, "b": 9.914, "c": 10.677}, "sites": [["Ag", "4a", 0, 0, 0], ["Au", "4a", 0, 0, 0.4528], ["Sn", "8b", 0.25, 0.25, 0.2281], ["Se", "8c", 0, 0.2463, 0.3927], ["Se", "8d", 0.2369, 0, 0.6414]], "relaxed_in": "r²SCAN+rVV10", "starting_structure": "a calculated one from the Alexandria database"}, "ground_state": {"method": "r²SCAN+rVV10", "program": "dft", "energy_above_hull_meV_per_atom": 172, "magnetic_order": "none"}, "notes_on_the_results": {"notes": ["The plasma frequency is 4.95 eV along b, 1.14 along c and 0.90 along a, with a root mean square of 2.98. On their own k-mesh, these sums have 0.15 states per eV and atom at the Fermi level.", "The resistivity times λ is 18.4 × 10⁻¹⁶ Ω m² along b, 205 along c and 364 along a, with a harmonic mean of 48.5.", "Its free electrons move almost only along one direction. Such a metal often opens a gap by a Peierls distortion, which needs a larger cell or less symmetry than the relaxation allows."]}, "run_times": {"this_property": ["r²SCAN+rVV10 single point with band energies, 16 runs (8 atoms, 6×6×6 k-mesh): from 11 s (bands at 74 k-points) to 70 s (bands at 1,680 k-points) on 16 vCPUs (AMD EPYC), summing to 12 min.", "BoltzTraP2, band interpolation and Boltzmann transport, 5 runs (8 atoms, 3 bands): from 3 s (74 irreducible k-points) to 47 s (3,093 irreducible k-points) on 4 vCPUs (Intel Xeon), summing to 65 s.", "BoltzTraP2, band interpolation and Boltzmann transport (8 atoms, 3 bands, 8,401 irreducible k-points): 4.1 min on 32 vCPUs (AMD EPYC).", "Together these used 5.4 vCPU-hours."]}}